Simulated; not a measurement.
{"formula": "CdSnAs2", "space_group": "I-42d", "property": "relaxed structure and ground state", "method": {"name": "r²SCANh", "program": "dft", "in_general": "The crystal is relaxed with density functional theory in a plane-wave PAW code, using r²SCANh, a hybrid of r²SCAN with a tenth of exact exchange, with spin. DFT starts from a learned potential's guess (PET-MAD or PET-OMat) where that lies near the starting structure, and from the starting structure too where the guess goes far. A few collinear magnetic orders are tried wherever a moment survives, and the relaxation keeps the starting symmetry unless such an order lowers it. All this is at 0 K, for perfectly ordered crystals, without zero-point energy, spin–orbit coupling, a Hubbard U or long-range dispersion forces. Here r²SCAN relaxes each crystal first and searches its magnetic orders. r²SCANh then relaxes it again on a coarser k-mesh, and its energy is corrected to the usual mesh by the change that r²SCAN shows between the two. That leaves an error of about 2 meV per atom in an insulator, and up to 20 in a metal. Where both functionals give a crystal no moments and a gap of over 0.15 eV, and r²SCAN shows that the coarser mesh displaces its structure, that is corrected in the same way."}, "values": {"volume_Å3_per_atom": 28.12, "density_g_per_cm3": 5.62, "formation_energy_eV_per_atom": -0.214, "band_gap_eV": 0.36, "least_direct_gap_eV": 0.36, "magnetic_order": "none"}, "structure": {"cell": {"a": 6.127, "c": 11.985}, "sites": [["Cd", "4a", 0, 0, 0], ["Sn", "4b", 0, 0, 0.5], ["As", "8d", 0.2554, 0.25, 0.125]], "relaxed_in": "r²SCANh", "starting_structure": "a calculated one from the Materials Project", "before_relaxation": {"space_group": "I-42d", "cell": {"a": 6.146, "c": 12.042}, "sites": [["Cd", "4a", 0, 0, 0], ["Sn", "4b", 0, 0, 0.5], ["As", "8d", 0.2546, 0.25, 0.125]]}}, "notes_on_the_results": {"notes": ["Relaxed CdSnAs₂: space group I-42d, 8 atoms in the primitive cell, 28.12 Å³ per atom, 5.62 g/cm³", "Neighbours: Cd has 4 As at 2.65 Å [CdAs₄ tetrahedron]. Sn has 4 As at 2.61 Å [SnAs₄ tetrahedron]. As has 2 Sn at 2.61 Å and 2 Cd at 2.65 Å.", "Formation energy: −0.214 eV per atom, from hcp Cd (space group P6_3/mmc), grey Sn (space group Fd-3m) and grey As (space group R-3m).", "Magnetism: no moments.", "r²SCAN had relaxed the crystal to 28.37 Å³ per atom.", "Band gap (r²SCANh): 0.36 eV, direct, at Γ. On this structure r²SCAN has no gap."]}, "run_times": {"this_calculation": ["r²SCAN single point, 6 runs (8 atoms): from 5 s (75 k-points) to 35 s (36 k-points, spin-polarised) on 4 vCPUs, summing to 98 s.", "r²SCAN relaxation (8 atoms, 200 k-points, 4 steps): 38 s on 4 vCPUs (AMD EPYC).", "r²SCANh relaxation (8 atoms, 75 k-points, 4 steps): 4.2 min on 16 vCPUs (Intel Xeon).", "r²SCAN single point with band energies, 2 runs (8 atoms, 200 k-points): 11 s (bands at 112 k-points) and 37 s (bands at 301 k-points) on 16 vCPUs.", "r²SCAN single point with band energies, 2 runs (8 atoms, 200 k-points): 10 s (bands at 3 k-points) and 14 s (bands at 15 k-points) on 4 vCPUs (AMD EPYC).", "r²SCANh single point (8 atoms, 75 k-points): 22 s on 16 vCPUs (AMD EPYC).", "r²SCANh single point with band energies, 3 runs (8 atoms, 75 k-points, bands at 3 k-points): 53 to 56 s each on 16 vCPUs (AMD EPYC), summing to 2.7 min.", "Together these used 2.4 vCPU-hours."]}}